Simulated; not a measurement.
{"formula": "Co3CrSe4", "space_group": "P-43m", "property": "effective masses", "method": {"name": "r²SCAN without spin–orbit coupling or phonons, as the bare bands' conductivity masses, averaged over each edge's carriers at 300 K", "program": "The DFT code and BoltzTraP2 26.3.1"}, "notes": ["The distance to the next band is the least at one k-point, among the states within 0.1 eV of the edge.", "The masses are averaged over magnetic domains.", "The moments are held in their order, which a real crystal may have lost at 300 K. Another order, even of nearly the same energy, can halve or double a heavy mass.", "The remaining notes are on the crystal's structure and ground state.", "r²SCAN's large moments can open a gap in a chalcogenide or pnictide of Fe, Co or Ni that is really a metal, as FeSe is, though a real gap may also be over twice as wide.", "r²SCAN can choose the wrong magnetic order, or give one to a crystal that really has none.", "r²SCAN puts the magnetic metals Cr, Fe and Co too low in energy beside many of their compounds, so this crystal's energy above the hull may be too high."], "caution": "Some of these results are doubtful; see the notes after them.", "structure": {"cell": {"a": 5.505}, "sites": [["Co", "3c", 0, 0.5, 0.5], ["Cr", "1b", 0.5, 0.5, 0.5], ["Se", "4e", 0.2465, 0.2465, 0.2465]], "relaxed_in": "r²SCAN", "starting_structure": "a calculated one from the Alexandria database"}, "values": {"electron_mass_mₑ": 4.3, "electron_density_of_states_mass_mₑ": 6.8, "effective_density_of_conduction_states_at_300_K_per_cm3": 4.4e+20, "distance_to_the_next_conduction_band_of_its_spin_eV": 0.02, "hole_mass_mₑ": 3.3, "hole_density_of_states_mass_mₑ": 5.4, "effective_density_of_valence_states_at_300_K_per_cm3": 3.2e+20, "distance_to_the_next_valence_band_of_its_spin_eV": 0.06}, "ground_state": {"method": "r²SCAN", "program": "dft", "energy_above_hull_meV_per_atom": 123, "magnetic_order": "antiferromagnetic"}, "notes_on_the_results": {"notes": ["HSE06 puts a band edge in another valley, so the masses may differ from these.", "The gap of these bands, 0.24 eV, is well under HSE06's, 0.79, but HSE06 can overstate the gaps of such compounds, so either may be the nearer.", "The real crystal may be a metal, without these band edges.", "The magnetic cell is twice as large as the crystal's primitive cell. That folds the bands, so the next band can be the same one, brought from another wavevector.", "The remaining notes are on the crystal's structure and ground state.", "In its magnetic order, a distortion strains the crystal by up to 2.1% and shifts atoms by up to 0.05 Å, which is averaged out in the structure that is given."], "on_the_method": {"known_error": "We have no test on magnets or on bands as narrow as its electrons' and holes', whose masses depend strongly on the functional, and whose real carriers often hop as small polarons."}}, "run_times": {"this_property": ["r²SCAN single point with band energies, 6 runs (16 atoms, 120 k-points, spin-polarised): from 26 s (bands at 2 k-points) to 3.0 min (bands at 320 k-points) on 16 vCPUs (AMD EPYC), summing to 11 min.", "BoltzTraP2, band interpolation and Boltzmann transport (16 atoms, 14 bands, 546 irreducible k-points): 10 s on 4 vCPUs (AMD EPYC).", "Together these used 2.8 vCPU-hours."]}}